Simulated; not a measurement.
{"formula": "La3AgSn", "space_group": "C2/m", "property": "Bader charges", "method": {"name": "r²SCAN, with Bader's analysis of the density", "program": "our DFT code", "known_error": "In our tests on over 100 crystals, our DFT code's and VASP's mean charges of an element differed by 0.01 e in the median, and by about 0.3 e at most, in perchlorates, where our DFT code's match a calculation with all the electrons."}, "notes": ["Sites are numbered by element in the order of the structure's list, and are given only where an element's atoms differ by 0.05 e or more.", "A Bader charge is not an oxidation state: in a salt it's usually smaller, and in an alloy it also counts how the atoms share the space.", "Our own script averages the atoms' charges, and gives any maximum of the density on a bond between two like atoms of a non-metal or metalloid to those atoms.", "Electrons between the atoms, as in an electride, count as an atom's unless the density has a maximum there.", "The values leave out spin–orbit coupling."], "caution": "The crystal's structure or ground state is in some doubt; see the notes after the results.", "structure": {"cell": {"a": 17.397, "b": 4.99, "c": 7.198, "beta": 93.87}, "sites": [["La", "4i", 0.0153, 0, 0.2798], ["La", "4i", 0.216, 0, 0.6523], ["La", "4i", 0.3897, 0, 0.9933], ["Ag", "4i", 0.2146, 0, 0.0996], ["Sn", "4i", 0.401, 0, 0.4715]], "relaxed_in": "r²SCAN", "starting_structure": "a calculated one from the Alexandria database"}, "values": {"mean_charges_e": {"La": 0.96, "Ag": -1.25, "Sn": -1.63}, "charges_of_unlike_sites_e": {"La1": 0.79, "La2": 1.21, "La3": 0.89}, "mean_basin_volumes_Å3": {"La": 28.5, "Ag": 30.7, "Sn": 39.7}}, "ground_state": {"method": "r²SCAN", "program": "our DFT code", "energy_above_hull_meV_per_atom": 87, "magnetic_order": "ferromagnetic", "kind_of_order_is_decided_in_this_method": false}, "notes_on_the_results": {"notes": ["The remaining notes are on the crystal's structure and ground state.", "The magnetic order is undecided, since the lowest states are too close to rank with confidence. DFT often gives a metal weak moments that the real one lacks, so this one's may not be real."]}, "run_times": {"this_property": ["Our DFT code, r²SCAN single point with Bader charges, 2 runs (10 atoms, 384 k-points, spin-polarised): 99 s to 4.2 min each on 16 vCPUs (AMD EPYC)."]}}